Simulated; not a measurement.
{"series": "Dopants on 6.25% of the Al sites of AlAs (1.4×10²¹ cm⁻³)", "what_changes": "the dopant", "about": "These values are gathered from the members' own records, and the series may have further members that aren't given here. A pair of members is compared in the methods that have both. The methods disagree on it if two put it in opposite orders, each by more than any stated margin, and it's otherwise too close to tell if one is within that margin. Signs are counted likewise. A percentage is null where the mean size is within the margin. Agreement between methods doesn't show that they're right.", "quantities": [{"quantity": "free electrons for each dopant, with holes negative", "methods_and_checks": ["Plane-wave PAW calculations in VASP 6.6.1 (our patched build) of ordered supercells with the undoped lattice, on r²SCAN's structures (with rVV10 in a layered host), with no spin–orbit coupling. Our own script unfolds their bands onto the host's."], "agreement": {"margin": 0.15, "all methods": {"on_each_pair's_order": {"agree": 19, "disagree": 0, "too_close_to_tell": 8}}, "r²SCAN against HSE06": {"on_each_pair's_order": {"agree": 14, "disagree": 0, "too_close_to_tell": 7}, "mean_difference": 0.0, "mean_absolute_difference_as_percent_of_the_mean_size": 0.0}, "TASK against HSE06": {"on_each_pair's_order": {"agree": 14, "disagree": 0, "too_close_to_tell": 7}, "mean_difference": 0.0, "mean_absolute_difference_as_percent_of_the_mean_size": 0.0}, "LAK against HSE06": {"on_each_pair's_order": {"agree": 14, "disagree": 0, "too_close_to_tell": 7}, "mean_difference": 0.0, "mean_absolute_difference_as_percent_of_the_mean_size": 0.0}}}, {"quantity": "the change in the gap between the host's band edges, at the undoped lattice, in eV", "methods_and_checks": ["Plane-wave PAW calculations in VASP 6.6.1 (our patched build) of ordered supercells with the undoped lattice, on r²SCAN's structures (with rVV10 in a layered host), with no spin–orbit coupling. Our own script unfolds their bands onto the host's. None of these functionals has the carriers' dynamical screening, which narrows a real doped crystal's gap, and only the hybrid has part of their exchange. The gap's narrowing by carriers missed our check: for Si in β-Ga₂O₃ and Zn in GaAs, HSE06 gave only about 12% of that inferred from measurements, and the meta-GGAs about 5%. For 11 isovalent dopants in tetrahedral hosts and In₂O₃, HSE06's change of gap, with the lattice free, always had the measured sign, and a median error of 0.02 eV, or 18% (15 to 34% in the meta-GGAs). It missed our check on the differences between one host's dopants. The array's shape matters. For 147 dopants in two shapes of cell, scaled to one concentration, r²SCAN's change of gap differed by a median of 0.012 eV (28% of it), and for one in ten by over 0.04 eV, or more than its own size. The edges are the host's own, at Γ and at X, and each is the mean of any states that the dopant splits, at one k-point of the cell. Its own states, a split-off one or another valley may lie further into the gap."], "agreement": {"margin": 0.01, "all methods": {"on_each_pair's_order": {"agree": 13, "disagree": 1, "too_close_to_tell": 14}}, "r²SCAN against HSE06": {"on_each_pair's_order": {"agree": 19, "disagree": 0, "too_close_to_tell": 9}, "mean_difference": 0.0175, "mean_absolute_difference_as_percent_of_the_mean_size": 36.4}, "TASK against HSE06": {"on_each_pair's_order": {"agree": 17, "disagree": 0, "too_close_to_tell": 11}, "mean_difference": -0.0055, "mean_absolute_difference_as_percent_of_the_mean_size": 35.5}, "LAK against HSE06": {"on_each_pair's_order": {"agree": 15, "disagree": 0, "too_close_to_tell": 13}, "mean_difference": 0.00413, "mean_absolute_difference_as_percent_of_the_mean_size": 30.0}}}, {"quantity": "the change in the gap once the lattice is free, in eV", "methods_and_checks": ["Plane-wave PAW calculations in VASP 6.6.1 (our patched build) of ordered supercells with the undoped lattice, on r²SCAN's structures (with rVV10 in a layered host), with no spin–orbit coupling. Our own script unfolds their bands onto the host's. None of these functionals has the carriers' dynamical screening, which narrows a real doped crystal's gap, and only the hybrid has part of their exchange. The gap's narrowing by carriers missed our check: for Si in β-Ga₂O₃ and Zn in GaAs, HSE06 gave only about 12% of that inferred from measurements, and the meta-GGAs about 5%. For 11 isovalent dopants in tetrahedral hosts and In₂O₃, HSE06's change of gap, with the lattice free, always had the measured sign, and a median error of 0.02 eV, or 18% (15 to 34% in the meta-GGAs). It missed our check on the differences between one host's dopants. The array's shape matters. For 147 dopants in two shapes of cell, scaled to one concentration, r²SCAN's change of gap differed by a median of 0.012 eV (28% of it), and for one in ten by over 0.04 eV, or more than its own size. The edges are the host's own, at Γ and at X, and each is the mean of any states that the dopant splits, at one k-point of the cell. Its own states, a split-off one or another valley may lie further into the gap. To that is added the undoped host's change of gap, in r²SCAN, under the strain that would free the doped cell."], "agreement": {"margin": 0.01, "all methods": {"on_each_pair's_order": {"agree": 20, "disagree": 2, "too_close_to_tell": 6}}, "r²SCAN against HSE06": {"on_each_pair's_order": {"agree": 21, "disagree": 0, "too_close_to_tell": 7}, "mean_difference": 0.0173, "mean_absolute_difference_as_percent_of_the_mean_size": 35.3}, "TASK against HSE06": {"on_each_pair's_order": {"agree": 21, "disagree": 1, "too_close_to_tell": 6}, "mean_difference": -0.00562, "mean_absolute_difference_as_percent_of_the_mean_size": 34.3}, "LAK against HSE06": {"on_each_pair's_order": {"agree": 21, "disagree": 0, "too_close_to_tell": 7}, "mean_difference": 0.00388, "mean_absolute_difference_as_percent_of_the_mean_size": 29.5}}}, {"quantity": "the Fermi level's depth into the valence band, in eV", "methods_and_checks": ["Plane-wave PAW calculations in VASP 6.6.1 (our patched build) of ordered supercells with the undoped lattice, on r²SCAN's structures (with rVV10 in a layered host), with no spin–orbit coupling. Our own script unfolds their bands onto the host's. The rise of the absorption edge, or of the Fermi level over the valence edge, missed our check: for 10 donors in oxides and GaN, HSE06's was always above the measured one, by a median of 0.24 eV, or 82%, and the meta-GGAs' by 0.23 to 0.29 eV. It had the right order in 39 of the 41 pairs of one lab's samples that differ by over 0.05 eV. Between two shapes of cell, for 120 donors and acceptors in r²SCAN, the dopant's effect on the Fermi level differed by a median of 0.006 eV (2% of its depth), and for one in ten by over 0.04 eV (9%). Its effect on the mass differed by under 4% of the mass for nine in ten."], "agreement": {"margin": 0.03, "all methods": {"on_each_pair's_order": {"agree": 2, "disagree": 0, "too_close_to_tell": 4}}, "r²SCAN against HSE06": {"on_each_pair's_order": {"agree": 2, "disagree": 0, "too_close_to_tell": 4}, "mean_difference": -0.0125, "mean_absolute_difference_as_percent_of_the_mean_size": 5.9}, "TASK against HSE06": {"on_each_pair's_order": {"agree": 2, "disagree": 0, "too_close_to_tell": 4}, "mean_difference": -0.0132, "mean_absolute_difference_as_percent_of_the_mean_size": 6.3}, "LAK against HSE06": {"on_each_pair's_order": {"agree": 2, "disagree": 0, "too_close_to_tell": 4}, "mean_difference": -0.0125, "mean_absolute_difference_as_percent_of_the_mean_size": 5.9}}}, {"quantity": "the holes' optical mass, in free electron masses", "methods_and_checks": ["Plane-wave PAW calculations in VASP 6.6.1 (our patched build) of ordered supercells with the undoped lattice, on r²SCAN's structures (with rVV10 in a layered host), with no spin–orbit coupling. Our own script unfolds their bands onto the host's. The masses missed our check against measured plasma energies: for 10 pairs of host and dopant, HSE06's median error was 32%, and the meta-GGAs' 19 to 34%. In HSE06, Mo in In₂O₃ got no mass, and counts as a miss. P in Ge was within 1%, Sn in In₂O₃ about 10% too light, C in GaAs 45% too heavy, and Nb in SrTiO₃ 65% too light. Two labs' masses for Al in ZnO themselves differ by a factor of 1.8. Between two shapes of cell, for 120 donors and acceptors in r²SCAN, the dopant's effect on the Fermi level differed by a median of 0.006 eV (2% of its depth), and for one in ten by over 0.04 eV (9%). Its effect on the mass differed by under 4% of the mass for nine in ten."], "agreement": {"margin": 0.05, "all methods": {"on_each_pair's_order": {"agree": 0, "disagree": 0, "too_close_to_tell": 6}}, "r²SCAN against HSE06": {"on_each_pair's_order": {"agree": 0, "disagree": 0, "too_close_to_tell": 6}, "mean_difference": 0.032, "mean_absolute_difference_as_percent_of_the_mean_size": 5.8}, "TASK against HSE06": {"on_each_pair's_order": {"agree": 0, "disagree": 0, "too_close_to_tell": 6}, "mean_difference": 0.0297, "mean_absolute_difference_as_percent_of_the_mean_size": 5.4}, "LAK against HSE06": {"on_each_pair's_order": {"agree": 0, "disagree": 0, "too_close_to_tell": 6}, "mean_difference": 0.0495, "mean_absolute_difference_as_percent_of_the_mean_size": 8.9}}}, {"quantity": "the holes' optical mass over that of the undoped host's rigid bands with as many, less one, in %", "methods_and_checks": ["Plane-wave PAW calculations in VASP 6.6.1 (our patched build) of ordered supercells with the undoped lattice, on r²SCAN's structures (with rVV10 in a layered host), with no spin–orbit coupling. Our own script unfolds their bands onto the host's. Between two shapes of cell, for 120 donors and acceptors in r²SCAN, the dopant's effect on the Fermi level differed by a median of 0.006 eV (2% of its depth), and for one in ten by over 0.04 eV (9%). Its effect on the mass differed by under 4% of the mass for nine in ten."], "agreement": {"margin": 8.0, "all methods": {"on_each_pair's_order": {"agree": 0, "disagree": 0, "too_close_to_tell": 6}}, "r²SCAN against HSE06": {"on_each_pair's_order": {"agree": 0, "disagree": 0, "too_close_to_tell": 6}, "mean_difference": 1.5, "mean_absolute_difference_as_percent_of_the_mean_size": null}, "TASK against HSE06": {"on_each_pair's_order": {"agree": 0, "disagree": 0, "too_close_to_tell": 6}, "mean_difference": 1.75, "mean_absolute_difference_as_percent_of_the_mean_size": null}, "LAK against HSE06": {"on_each_pair's_order": {"agree": 0, "disagree": 0, "too_close_to_tell": 6}, "mean_difference": 2.0, "mean_absolute_difference_as_percent_of_the_mean_size": null}}}, {"quantity": "the lattice's mean linear strain over the dopants' density, in Å³", "methods_and_checks": ["r²SCAN in VASP 6.6.1 (our patched build): the stress of an ordered supercell, relaxed at the undoped lattice, over the host's stiffness. Against measured lattices, for 17 dopants in Si, Ge, diamond, GaAs, GaSb and two oxides, the median error in the strain over the dopants' density was 0.25 Å³, or 9%, with every sign right, which passed our check. In those oxides, Nb's in SrTiO₃ was 1% too large, and Sn's in In₂O₃ 37% too small. It has no layered host."]}, {"quantity": "the scattering potential for holes, in eV Å³", "methods_and_checks": ["Plane-wave PAW calculations in VASP 6.6.1 (our patched build) of ordered supercells with the undoped lattice, on r²SCAN's structures (with rVV10 in a layered host), with no spin–orbit coupling. Our own script unfolds their bands onto the host's. The array folds host states near the valence edge onto each other, and the dopant's self-consistent potential mixes them. The scattering potential is the root-mean-square matrix element between those that first become nearly level, about 0.18 eV from the edge and 0.78 Å⁻¹ apart, times the cell's volume. Where a second band is nearly level at the same wavevector, the mean includes the element with it too, which may be zero by symmetry. In the Born approximation the rate of scattering between them goes as its square. It isn't a mobility, and says nothing of scattering between other states. It's left out where the dopant mixes them strongly with further levels. It hasn't been checked against measurements."], "agreement": {"margin": 10.0, "all methods": {"on_each_pair's_order": {"agree": 6, "disagree": 0}}, "r²SCAN against HSE06": {"on_each_pair's_order": {"agree": 6, "disagree": 0}, "mean_difference": -3.5, "mean_absolute_difference_as_percent_of_the_mean_size": 4.5}, "TASK against HSE06": {"on_each_pair's_order": {"agree": 6, "disagree": 0}, "mean_difference": 3.25, "mean_absolute_difference_as_percent_of_the_mean_size": 4.2}, "LAK against HSE06": {"on_each_pair's_order": {"agree": 6, "disagree": 0}, "mean_difference": 2.5, "mean_absolute_difference_as_percent_of_the_mean_size": 3.2}}}, {"quantity": "the gap between the cell's own filled and empty bands, at the undoped lattice, in eV", "methods_and_checks": ["Plane-wave PAW calculations in VASP 6.6.1 (our patched build) of ordered supercells with the undoped lattice, on r²SCAN's structures (with rVV10 in a layered host), with no spin–orbit coupling. Our own script unfolds their bands onto the host's. It's over the k-points that were run, and counts the dopant's own bands. It's negative where they overlap, and isn't given where the carriers are clearly free or a band is partly filled."], "agreement": {"margin": 0.01, "all methods": {"on_each_pair's_order": {"agree": 1, "disagree": 0}}, "TASK against HSE06": {"on_each_pair's_order": {"agree": 1, "disagree": 0}, "mean_difference": -0.014, "mean_absolute_difference_as_percent_of_the_mean_size": 24.8}, "LAK against HSE06": {"on_each_pair's_order": {"agree": 1, "disagree": 0}, "mean_difference": -0.031, "mean_absolute_difference_as_percent_of_the_mean_size": 54.9}}}]}